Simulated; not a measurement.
{"material": "amorphous Nb₁O₁.₈₂N₀.₄₅ on 4H-SiC", "family": "amorphous insulators on GaN and silicon carbide", "design": {"channel": "4H-SiC", "host": "Nb", "guest": null, "share": 0.4, "nitrogen": 0.2}, "what": "one periodic stack of amorphous Nb₁O₁.₈₂N₀.₄₅ and 4H-SiC(0001), with two interfaces", "formula": "Nb29C120H24N15O62Si120", "method": "Quenched from the melt with the learned potential PET-MAD, and partly relaxed in r²SCAN with the channel's inner planes held. The barriers use this stack's line-up, HSE06 edges for the channel, and dielectric-dependent PBE0 edges for the vibrating glass. The channel is two mirrored halves, whose backs are capped with hydrogen and face each other across a gap.", "check_against_measurements": {"summary": "Barriers for holes were compared with 18 photoemission values from three groups, mostly of simple oxides on GaN. A change of insulator within one group's values was 0.63 eV off, against 1.03 eV for predicting no change, but among the metal oxides alone it was hardly better than predicting no change. Barriers for electrons failed the same check (1.6 eV off, no better than no change), and oxynitrides, the interface's own dipole and the other properties are unchecked.", "properties": {"barrier for holes": {"bar": "missed, with an error in a change of 0.63 eV, where 0.5 was allowed and predicting no change gives 1.03", "least_change_taken_as_resolved": "0.65 eV"}}, "failed": {"barrier for electrons": "an error in a change of 1.63 eV, against a bar of 0.50 and 1.60 for predicting no change"}}, "known_limit": "Against 12 measured cases on GaN and SiC, ten of this method's conduction edges were within about 0.8 eV, as often high as low. MgO's was about 3 eV too low, and that of an oxide of Al and Ti 1.5 eV too high. So a change in the barrier for electrons between insulators was no better than predicting none.", "caveats": ["By our own rule, a cell is partly crystallised if its cations' strongest Bragg peak is over half a perfect crystal's. Glassy ones have 0.15 to 0.4 of it, and some lie between.", "The hybrid's gaps of these glasses can miss those of real films by about 2 eV either way. Silica's is 9.9 eV against a measured 8.9 (Afanas'ev and Stesmans, 2000), and MgO's barriers on GaN are 2.3 eV for holes and 0.1 for electrons, against a measured 1.2 and 2.8 (Supardan and colleagues, 2019)."], "quench_ps": 14.1, "partly_crystallised": false, "strongest_bragg_peak_of_the_cations": 0.273, "barriers_ev": {"electrons": -0.938, "holes": 1.543}, "r2scan_gap_at_one_k_point_ev": 1.409, "largest_force_left_ev_angstrom": 0.246, "structure_from_learned_potential": {"lattice_angstrom": [[9.228, 5.328, 0.0], [-9.228, 5.328, 0.0], [0.0, 0.0, 45.679]], "sites_fractional": [["Si", 0.0002, 0.5031, 0.6007], ["Si", 0.1651, 0.8382, 0.599], ["Si", 0.9997, 0.0059, 0.5995], ["Si", 0.167, 0.3384, 0.5999], ["Si", 0.3313, 0.6776, 0.6013], ["Si", 0.332, 0.171, 0.5982], ["Si", 0.4949, 0.5013, 0.5993], ["Si", 0.6626, 0.8355, 0.601], ["Si", 0.4984, 0.0071, 0.5996], ["Si", 0.6654, 0.3416, 0.6001], ["Si", 0.8304, 0.6697, 0.6027], ["Si", 0.8319, 0.1689, 0.599], ["C", 0.1648, 0.6707, 0.5861], ["C", 0.3314, 0.0034, 0.5851], ["C", 0.1658, 0.1718, 0.5855], ["C", 0.331, 0.5077, 0.5868], ["C", 0.4992, 0.8392, 0.5866], ["C", 0.499, 0.3379, 0.5851], ["C", 0.6644, 0.6691, 0.5874], ["C", 0.8299, 0.0003, 0.5861], ["C", 0.6664, 0.173, 0.5865], ["C", 0.8339, 0.5054, 0.5871], ["C", 0.9965, 0.8361, 0.5873], ["C", 0.9997, 0.3359, 0.5862], ["Si", 0.1664, 0.6671, 0.545], ["Si", 0.3331, 0.0003, 0.5444], ["Si", 0.1664, 0.1676, 0.5446], ["Si", 0.3327, 0.5017, 0.5452], ["Si", 0.4998, 0.8341, 0.5452], ["Si", 0.5002, 0.3343, 0.5444], ["Si", 0.6666, 0.6671, 0.5455], ["Si", 0.8323, 0.9995, 0.5449], ["Si", 0.6666, 0.1679, 0.545], ["Si", 0.8336, 0.5012, 0.5454], ["Si", 0.9988, 0.8332, 0.5454], ["Si", 0.0001, 0.3339, 0.5449], ["C", 0.1667, 0.5, 0.5311], ["C", 0.3333, 0.8333, 0.5311], ["C", 0.1667, 1.0, 0.5311], ["C", 0.3333, 0.3333, 0.5311], ["C", 0.5, 0.6667, 0.5311], ["C", 0.5, 0.1667, 0.5311], ["C", 0.6667, 0.5, 0.5311], ["C", 0.8333, 0.8333, 0.5311], ["C", 0.6667, 1.0, 0.5311], ["C", 0.8333, 0.3333, 0.5311], ["C", 0.0, 0.6667, 0.5311], ["C", 0.0, 0.1667, 0.5311], ["Si", 0.1667, 0.5, 0.4897], ["Si", 0.3333, 0.8333, 0.4897], ["Si", 0.1667, 1.0, 0.4897], ["Si", 0.3333, 0.3333, 0.4897], ["Si", 0.5, 0.6667, 0.4897], ["Si", 0.5, 0.1667, 0.4897], ["Si", 0.6667, 0.5, 0.4897], ["Si", 0.8333, 0.8333, 0.4897], ["Si", 0.6667, 1.0, 0.4897], ["Si", 0.8333, 0.3333, 0.4897], ["Si", 0.0, 0.6667, 0.4897], ["Si", 0.0, 0.1667, 0.4897], ["C", 0.1667, 0.6667, 0.4759], ["C", 0.3333, 0.0, 0.4759], ["C", 0.1667, 0.1667, 0.4759], ["C", 0.3333, 0.5, 0.4759], ["C", 0.5, 0.8333, 0.4759], ["C", 0.5, 0.3333, 0.4759], ["C", 0.6667, 0.6667, 0.4759], ["C", 0.8333, 0.0, 0.4759], ["C", 0.6667, 0.1667, 0.4759], ["C", 0.8333, 0.5, 0.4759], ["C", 0.0, 0.8333, 0.4759], ["C", 0.0, 0.3333, 0.4759], ["Si", 0.1667, 0.6667, 0.4346], ["Si", 0.3333, 0.0, 0.4346], ["Si", 0.1667, 0.1667, 0.4346], ["Si", 0.3333, 0.5, 0.4346], ["Si", 0.5, 0.8333, 0.4346], ["Si", 0.5, 0.3333, 0.4346], ["Si", 0.6667, 0.6667, 0.4346], ["Si", 0.8333, 0.0, 0.4346], ["Si", 0.6667, 0.1667, 0.4346], ["Si", 0.8333, 0.5, 0.4346], ["Si", 0.0, 0.8333, 0.4346], ["Si", 0.0, 0.3333, 0.4346], ["C", 1.0, 0.5, 0.4209], ["C", 0.1667, 0.8333, 0.4209], ["C", 0.0, 0.0, 0.4209], ["C", 0.1667, 0.3333, 0.4209], ["C", 0.3333, 0.6667, 0.4209], ["C", 0.3333, 0.1667, 0.4209], ["C", 0.5, 0.5, 0.4209], ["C", 0.6667, 0.8333, 0.4209], ["C", 0.5, 1.0, 0.4209], ["C", 0.6667, 0.3333, 0.4209], ["C", 0.8333, 0.6667, 0.4209], ["C", 0.8333, 0.1667, 0.4209], ["Si", 1.0, 0.5, 0.3794], ["Si", 0.1667, 0.8333, 0.3794], ["Si", 0.0, 0.0, 0.3794], ["Si", 0.1667, 0.3333, 0.3794], ["Si", 0.3333, 0.6667, 0.3794], ["Si", 0.3333, 0.1667, 0.3794], ["Si", 0.5, 0.5, 0.3794], ["Si", 0.6667, 0.8333, 0.3794], ["Si", 0.5, 1.0, 0.3794], ["Si", 0.6667, 0.3333, 0.3794], ["Si", 0.8333, 0.6667, 0.3794], ["Si", 0.8333, 0.1667, 0.3794], ["C", 0.1667, 0.6667, 0.3656], ["C", 0.3333, 0.0, 0.3656], ["C", 0.1667, 0.1667, 0.3656], ["C", 0.3333, 0.5, 0.3656], ["C", 0.5, 0.8333, 0.3656], ["C", 0.5, 0.3333, 0.3656], ["C", 0.6667, 0.6667, 0.3656], ["C", 0.8333, 0.0, 0.3656], ["C", 0.6667, 0.1667, 0.3656], ["C", 0.8333, 0.5, 0.3656], ["C", 0.0, 0.8333, 0.3656], ["C", 0.0, 0.3333, 0.3656], ["H", 0.1667, 0.6667, 0.3422], ["H", 0.3333, 0.0, 0.3422], ["H", 0.1667, 0.1667, 0.3422], ["H", 0.3333, 0.5, 0.3422], ["H", 0.5, 0.8333, 0.3422], ["H", 0.5, 0.3333, 0.3422], ["H", 0.6667, 0.6667, 0.3422], ["H", 0.8333, 0.0, 0.3422], ["H", 0.6667, 0.1667, 0.3422], ["H", 0.8333, 0.5, 0.3422], ["H", 0.0, 0.8333, 0.3422], ["H", 0.0, 0.3333, 0.3422], ["Si", 0.0064, 0.4978, 0.9992], ["Si", 0.1654, 0.832, 0.9989], ["Si", 0.0007, 0.0006, 0.0008], ["Si", 0.1674, 0.3299, 0.001], ["Si", 0.3329, 0.6697, 0.0005], ["Si", 0.3305, 0.1655, 0.9995], ["Si", 0.5014, 0.5035, 0.999], ["Si", 0.665, 0.8325, 0.0001], ["Si", 0.5021, 0.0024, 0.0008], ["Si", 0.666, 0.3317, 0.9985], ["Si", 0.8324, 0.6679, 0.9992], ["Si", 0.8316, 0.1668, 0.0002], ["C", 0.1666, 0.6672, 0.0139], ["C", 0.333, 0.9998, 0.0132], ["C", 0.167, 0.1654, 0.0151], ["C", 0.3335, 0.5013, 0.013], ["C", 0.5004, 0.8345, 0.0145], ["C", 0.5, 0.3344, 0.0123], ["C", 0.6672, 0.6673, 0.0141], ["C", 0.8318, 0.9992, 0.0134], ["C", 0.6668, 0.1686, 0.0143], ["C", 0.8353, 0.5002, 0.0115], ["C", 0.9988, 0.832, 0.0134], ["C", 0.0005, 0.3307, 0.0146], ["Si", 0.1666, 0.6668, 0.055], ["Si", 0.333, 0.9999, 0.0547], ["Si", 0.1668, 0.1664, 0.0555], ["Si", 0.3335, 0.5004, 0.0548], ["Si", 0.5001, 0.8336, 0.0553], ["Si", 0.5001, 0.3335, 0.0543], ["Si", 0.6668, 0.6669, 0.055], ["Si", 0.8329, 0.9999, 0.0549], ["Si", 0.6667, 0.1673, 0.0552], ["Si", 0.8337, 0.5, 0.0541], ["Si", 0.9997, 0.8328, 0.0548], ["Si", 0.0, 0.3328, 0.0552], ["C", 0.1667, 0.5, 0.0688], ["C", 0.3333, 0.8333, 0.0688], ["C", 0.1667, 1.0, 0.0688], ["C", 0.3333, 0.3333, 0.0688], ["C", 0.5, 0.6667, 0.0688], ["C", 0.5, 0.1667, 0.0688], ["C", 0.6667, 0.5, 0.0688], ["C", 0.8333, 0.8333, 0.0688], ["C", 0.6667, 1.0, 0.0688], ["C", 0.8333, 0.3333, 0.0688], ["C", 0.0, 0.6667, 0.0688], ["C", 0.0, 0.1667, 0.0688], ["Si", 0.1667, 0.5, 0.1102], ["Si", 0.3333, 0.8333, 0.1102], ["Si", 0.1667, 1.0, 0.1102], ["Si", 0.3333, 0.3333, 0.1102], ["Si", 0.5, 0.6667, 0.1102], ["Si", 0.5, 0.1667, 0.1102], ["Si", 0.6667, 0.5, 0.1102], ["Si", 0.8333, 0.8333, 0.1102], ["Si", 0.6667, 1.0, 0.1102], ["Si", 0.8333, 0.3333, 0.1102], ["Si", 0.0, 0.6667, 0.1102], ["Si", 0.0, 0.1667, 0.1102], ["C", 0.1667, 0.6667, 0.124], ["C", 0.3333, 0.0, 0.124], ["C", 0.1667, 0.1667, 0.124], ["C", 0.3333, 0.5, 0.124], ["C", 0.5, 0.8333, 0.124], ["C", 0.5, 0.3333, 0.124], ["C", 0.6667, 0.6667, 0.124], ["C", 0.8333, 0.0, 0.124], ["C", 0.6667, 0.1667, 0.124], ["C", 0.8333, 0.5, 0.124], ["C", 0.0, 0.8333, 0.124], ["C", 0.0, 0.3333, 0.124], ["Si", 0.1667, 0.6667, 0.1654], ["Si", 0.3333, 0.0, 0.1654], ["Si", 0.1667, 0.1667, 0.1654], ["Si", 0.3333, 0.5, 0.1654], ["Si", 0.5, 0.8333, 0.1654], ["Si", 0.5, 0.3333, 0.1654], ["Si", 0.6667, 0.6667, 0.1654], ["Si", 0.8333, 0.0, 0.1654], ["Si", 0.6667, 0.1667, 0.1654], ["Si", 0.8333, 0.5, 0.1654], ["Si", 0.0, 0.8333, 0.1654], ["Si", 0.0, 0.3333, 0.1654], ["C", 1.0, 0.5, 0.179], ["C", 0.1667, 0.8333, 0.179], ["C", 0.0, 0.0, 0.179], ["C", 0.1667, 0.3333, 0.179], ["C", 0.3333, 0.6667, 0.179], ["C", 0.3333, 0.1667, 0.179], ["C", 0.5, 0.5, 0.179], ["C", 0.6667, 0.8333, 0.179], ["C", 0.5, 1.0, 0.179], ["C", 0.6667, 0.3333, 0.179], ["C", 0.8333, 0.6667, 0.179], ["C", 0.8333, 0.1667, 0.179], ["Si", 1.0, 0.5, 0.2205], ["Si", 0.1667, 0.8333, 0.2205], ["Si", 0.0, 0.0, 0.2205], ["Si", 0.1667, 0.3333, 0.2205], ["Si", 0.3333, 0.6667, 0.2205], ["Si", 0.3333, 0.1667, 0.2205], ["Si", 0.5, 0.5, 0.2205], ["Si", 0.6667, 0.8333, 0.2205], ["Si", 0.5, 1.0, 0.2205], ["Si", 0.6667, 0.3333, 0.2205], ["Si", 0.8333, 0.6667, 0.2205], ["Si", 0.8333, 0.1667, 0.2205], ["C", 0.1667, 0.6667, 0.2343], ["C", 0.3333, 0.0, 0.2343], ["C", 0.1667, 0.1667, 0.2343], ["C", 0.3333, 0.5, 0.2343], ["C", 0.5, 0.8333, 0.2343], ["C", 0.5, 0.3333, 0.2343], ["C", 0.6667, 0.6667, 0.2343], ["C", 0.8333, 0.0, 0.2343], ["C", 0.6667, 0.1667, 0.2343], ["C", 0.8333, 0.5, 0.2343], ["C", 0.0, 0.8333, 0.2343], ["C", 0.0, 0.3333, 0.2343], ["H", 0.1667, 0.6667, 0.2577], ["H", 0.3333, 0.0, 0.2577], ["H", 0.1667, 0.1667, 0.2577], ["H", 0.3333, 0.5, 0.2577], ["H", 0.5, 0.8333, 0.2577], ["H", 0.5, 0.3333, 0.2577], ["H", 0.6667, 0.6667, 0.2577], ["H", 0.8333, 0.0, 0.2577], ["H", 0.6667, 0.1667, 0.2577], ["H", 0.8333, 0.5, 0.2577], ["H", 0.0, 0.8333, 0.2577], ["H", 0.0, 0.3333, 0.2577], ["O", 0.0035, 0.0255, 0.6348], ["O", 0.6216, 0.6915, 0.8482], ["N", 0.4332, 0.2881, 0.7387], ["Nb", 0.8387, 0.9525, 0.7289], ["O", 0.3611, 0.9029, 0.9163], ["O", 0.7471, 0.4127, 0.7453], ["Nb", 0.5248, 0.501, 0.8251], ["O", 0.4066, 0.8038, 0.7598], ["O", 0.1536, 0.5818, 0.7825], ["Nb", 0.4963, 0.8363, 0.9409], ["O", 0.1877, 0.7101, 0.8822], ["Nb", 0.9547, 0.1323, 0.6626], ["O", 0.374, 0.4523, 0.8602], ["O", 0.8367, 0.3678, 0.7968], ["Nb", 0.2815, 0.1526, 0.7154], ["O", 0.412, 0.3093, 0.683], ["O", 0.1774, 0.7078, 0.6891], ["O", 0.1744, 0.3399, 0.6365], ["O", 0.6598, 0.5445, 0.7051], ["Nb", 0.7813, 0.2804, 0.7187], ["O", 0.1769, 0.8449, 0.6348], ["O", 0.6468, 0.8286, 0.6371], ["O", 0.6621, 0.3176, 0.9626], ["O", 0.6337, 0.003, 0.9151], ["N", 0.8226, 0.9752, 0.6843], ["O", 0.6155, 0.5085, 0.7897], ["Nb", 0.4901, 0.1763, 0.6579], ["O", 0.5736, 0.5255, 0.9083], ["Nb", 0.9692, 0.5173, 0.7688], ["O", 0.325, 0.028, 0.6842], ["N", 0.4807, 0.7032, 0.9074], ["N", 0.8677, 0.3348, 0.9143], ["O", 0.3795, 0.2869, 0.8182], ["O", 0.4714, 0.4857, 0.635], ["O", 0.6382, 0.2525, 0.6908], ["N", 0.2673, 0.9877, 0.7407], ["Nb", 0.3278, 0.0954, 0.817], ["O", 0.1648, 0.3134, 0.9652], ["Nb", 0.0442, 0.5009, 0.6765], ["Nb", 0.4805, 0.0164, 0.8836], ["N", 0.8308, 0.1781, 0.9627], ["N", 0.6512, 0.3491, 0.6377], ["N", 0.0137, 0.5012, 0.6379], ["O", 0.0324, 0.484, 0.9647], ["O", 0.5931, 0.949, 0.8606], ["N", 0.9331, 0.2834, 0.6884], ["O", 0.3053, 0.2857, 0.9134], ["O", 0.8762, 0.5015, 0.6915], ["O", 0.1281, 0.148, 0.7396], ["O", 0.1476, 0.2103, 0.6876], ["Nb", 0.8271, 0.4715, 0.829], ["O", 0.4872, 0.8827, 0.6851], ["O", 0.5164, 0.5242, 0.9635], ["O", 0.8738, 0.1474, 0.736], ["Nb", 0.3714, 0.4684, 0.8991], ["O", 0.3304, 0.7046, 0.6372], ["Nb", 0.3328, 0.4171, 0.6667], ["Nb", 0.6066, 0.8101, 0.6786], ["O", 0.6517, 0.4476, 0.8452], ["O", 0.0103, 0.0072, 0.9654], ["O", 0.4976, 0.5867, 0.7497], ["O", 0.2233, 0.42, 0.7515], ["N", 0.8134, 0.6559, 0.6407], ["O", 0.34, 0.1802, 0.6336], ["O", 0.9331, 0.6415, 0.8132], ["Nb", 0.148, 0.8131, 0.9225], ["O", 0.8388, 0.1605, 0.6345], ["O", 0.4777, 0.611, 0.6809], ["O", 0.7758, 0.8198, 0.9051], ["N", 0.6462, 0.8193, 0.9618], ["O", 0.343, 0.6927, 0.9647], ["Nb", 0.3497, 0.6005, 0.7693], ["O", 0.6504, 0.8188, 0.7228], ["N", 0.9903, 0.4227, 0.7362], ["O", 0.6121, 0.1059, 0.7379], ["Nb", 0.6887, 0.207, 0.9319], ["N", 0.4876, 0.0246, 0.637], ["Nb", 0.1538, 0.1223, 0.9363], ["Nb", 0.053, 0.8968, 0.7576], ["O", 0.8904, 0.9139, 0.7684], ["O", 0.1753, 0.4641, 0.9075], ["Nb", 0.6711, 0.671, 0.9375], ["O", 0.9959, 0.7045, 0.7567], ["Nb", 0.7321, 0.509, 0.667], ["O", 0.5168, 0.0063, 0.965], ["O", 0.1281, 0.9719, 0.9103], ["O", 0.9764, 0.6245, 0.9159], ["Nb", 0.4366, 0.9909, 0.7553], ["O", 0.3103, 0.1578, 0.9641], ["N", 0.5704, 0.1978, 0.8973], ["O", 0.2088, 0.4659, 0.6921], ["O", 0.8128, 0.6721, 0.9628], ["Nb", 0.0836, 0.3034, 0.7231], ["Nb", 0.6337, 0.8101, 0.8791], ["Nb", 0.9975, 0.3097, 0.9414], ["O", 0.98, 0.8926, 0.7188], ["Nb", 0.0471, 0.5288, 0.8917], ["O", 0.9457, 0.4484, 0.8564], ["Nb", 0.5924, 0.4706, 0.7434], ["Nb", 0.3045, 0.8445, 0.6635], ["N", 0.1551, 0.824, 0.9617], ["O", 0.4072, 0.5777, 0.8055], ["O", 0.351, 0.0256, 0.8528], ["O", 0.1553, 0.9839, 0.7975], ["O", 0.461, 0.0749, 0.7933], ["O", 0.0238, 0.1682, 0.9189]]}, "structure_after_r2scan": {"lattice_angstrom": [[9.228, 5.328, 0.0], [-9.228, 5.328, 0.0], [0.0, 0.0, 45.679]], "sites_fractional": [["Si", 0.9957, 0.4996, 0.6014], ["Si", 0.1669, 0.8357, 0.5993], ["Si", 0.0019, 0.0025, 0.5987], ["Si", 0.1677, 0.3359, 0.6003], ["Si", 0.3319, 0.6722, 0.6006], ["Si", 0.3345, 0.1683, 0.5983], ["Si", 0.4953, 0.4979, 0.5984], ["Si", 0.6637, 0.8317, 0.6007], ["Si", 0.5001, 0.0037, 0.5994], ["Si", 0.6661, 0.3381, 0.5988], ["Si", 0.8314, 0.6667, 0.602], ["Si", 0.8336, 0.165, 0.5994], ["C", 0.1636, 0.6664, 0.5868], ["C", 0.3325, 0.0007, 0.5852], ["C", 0.1681, 0.1703, 0.5858], ["C", 0.3311, 0.5043, 0.5865], ["C", 0.4999, 0.8357, 0.5867], ["C", 0.4994, 0.3348, 0.5846], ["C", 0.6651, 0.6662, 0.5871], ["C", 0.8314, 0.9974, 0.5861], ["C", 0.6684, 0.1696, 0.5864], ["C", 0.8337, 0.5029, 0.5862], ["C", 0.9987, 0.8334, 0.5871], ["C", 1.0, 0.3345, 0.5871], ["Si", 0.1658, 0.6661, 0.5452], ["Si", 0.3332, 0.9999, 0.5445], ["Si", 0.1671, 0.1676, 0.5446], ["Si", 0.3324, 0.5009, 0.5449], ["Si", 0.4999, 0.8336, 0.5451], ["Si", 0.5001, 0.3336, 0.5441], ["Si", 0.6668, 0.6666, 0.5453], ["Si", 0.8325, 0.999, 0.5449], ["Si", 0.6671, 0.1671, 0.5449], ["Si", 0.8337, 0.5008, 0.545], ["Si", 0.9994, 0.8326, 0.5452], ["Si", 0.0002, 0.3338, 0.5452], ["C", 0.1667, 0.5, 0.5311], ["C", 0.3333, 0.8333, 0.5311], ["C", 0.1667, 1.0, 0.5311], ["C", 0.3333, 0.3333, 0.5311], ["C", 0.5, 0.6667, 0.5311], ["C", 0.5, 0.1667, 0.5311], ["C", 0.6667, 0.5, 0.5311], ["C", 0.8333, 0.8333, 0.5311], ["C", 0.6667, 1.0, 0.5311], ["C", 0.8333, 0.3333, 0.5311], ["C", 0.0, 0.6667, 0.5311], ["C", 0.0, 0.1667, 0.5311], ["Si", 0.1667, 0.5, 0.4897], ["Si", 0.3333, 0.8333, 0.4897], ["Si", 0.1667, 1.0, 0.4897], ["Si", 0.3333, 0.3333, 0.4897], ["Si", 0.5, 0.6667, 0.4897], ["Si", 0.5, 0.1667, 0.4897], ["Si", 0.6667, 0.5, 0.4897], ["Si", 0.8333, 0.8333, 0.4897], ["Si", 0.6667, 1.0, 0.4897], ["Si", 0.8333, 0.3333, 0.4897], ["Si", 0.0, 0.6667, 0.4897], ["Si", 0.0, 0.1667, 0.4897], ["C", 0.1667, 0.6667, 0.4759], ["C", 0.3333, 0.0, 0.4759], ["C", 0.1667, 0.1667, 0.4759], ["C", 0.3333, 0.5, 0.4759], ["C", 0.5, 0.8333, 0.4759], ["C", 0.5, 0.3333, 0.4759], ["C", 0.6667, 0.6667, 0.4759], ["C", 0.8333, 0.0, 0.4759], ["C", 0.6667, 0.1667, 0.4759], ["C", 0.8333, 0.5, 0.4759], ["C", 0.0, 0.8333, 0.4759], ["C", 0.0, 0.3333, 0.4759], ["Si", 0.1667, 0.6667, 0.4346], ["Si", 0.3333, 0.0, 0.4346], ["Si", 0.1667, 0.1667, 0.4346], ["Si", 0.3333, 0.5, 0.4346], ["Si", 0.5, 0.8333, 0.4346], ["Si", 0.5, 0.3333, 0.4346], ["Si", 0.6667, 0.6667, 0.4346], ["Si", 0.8333, 0.0, 0.4346], ["Si", 0.6667, 0.1667, 0.4346], ["Si", 0.8333, 0.5, 0.4346], ["Si", 0.0, 0.8333, 0.4346], ["Si", 0.0, 0.3333, 0.4346], ["C", 1.0, 0.5, 0.4209], ["C", 0.1667, 0.8333, 0.4209], ["C", 0.0, 0.0, 0.4209], ["C", 0.1667, 0.3333, 0.4209], ["C", 0.3333, 0.6667, 0.4209], ["C", 0.3333, 0.1667, 0.4209], ["C", 0.5, 0.5, 0.4209], ["C", 0.6667, 0.8333, 0.4209], ["C", 0.5, 1.0, 0.4209], ["C", 0.6667, 0.3333, 0.4209], ["C", 0.8333, 0.6667, 0.4209], ["C", 0.8333, 0.1667, 0.4209], ["Si", 1.0, 0.5, 0.3794], ["Si", 0.1667, 0.8333, 0.3794], ["Si", 0.0, 0.0, 0.3794], ["Si", 0.1667, 0.3333, 0.3794], ["Si", 0.3333, 0.6667, 0.3794], ["Si", 0.3333, 0.1667, 0.3794], ["Si", 0.5, 0.5, 0.3794], ["Si", 0.6667, 0.8333, 0.3794], ["Si", 0.5, 1.0, 0.3794], ["Si", 0.6667, 0.3333, 0.3794], ["Si", 0.8333, 0.6667, 0.3794], ["Si", 0.8333, 0.1667, 0.3794], ["C", 0.1667, 0.6667, 0.3656], ["C", 0.3333, 0.0, 0.3656], ["C", 0.1667, 0.1667, 0.3656], ["C", 0.3333, 0.5, 0.3656], ["C", 0.5, 0.8333, 0.3656], ["C", 0.5, 0.3333, 0.3656], ["C", 0.6667, 0.6667, 0.3656], ["C", 0.8333, 0.0, 0.3656], ["C", 0.6667, 0.1667, 0.3656], ["C", 0.8333, 0.5, 0.3656], ["C", 0.0, 0.8333, 0.3656], ["C", 0.0, 0.3333, 0.3656], ["H", 0.1667, 0.6667, 0.3422], ["H", 0.3333, 0.0, 0.3422], ["H", 0.1667, 0.1667, 0.3422], ["H", 0.3333, 0.5, 0.3422], ["H", 0.5, 0.8333, 0.3422], ["H", 0.5, 0.3333, 0.3422], ["H", 0.6667, 0.6667, 0.3422], ["H", 0.8333, 0.0, 0.3422], ["H", 0.6667, 0.1667, 0.3422], ["H", 0.8333, 0.5, 0.3422], ["H", 0.0, 0.8333, 0.3422], ["H", 0.0, 0.3333, 0.3422], ["Si", 0.0054, 0.4972, 0.9996], ["Si", 0.1653, 0.831, 0.0002], ["Si", 0.0005, 0.9995, 0.001], ["Si", 0.1667, 0.3286, 0.0009], ["Si", 0.3325, 0.6673, 0.0007], ["Si", 0.3299, 0.1641, 0.9999], ["Si", 0.5014, 0.4999, 0.9993], ["Si", 0.6662, 0.8306, 0.0007], ["Si", 0.5007, 0.9996, 0.0003], ["Si", 0.6646, 0.3289, 0.9987], ["Si", 0.8335, 0.6658, 0.9999], ["Si", 0.8311, 0.1653, 0.0004], ["C", 0.1665, 0.6656, 0.0141], ["C", 0.3334, 0.9988, 0.0133], ["C", 0.1664, 0.1645, 0.0151], ["C", 0.3338, 0.4994, 0.0128], ["C", 0.5005, 0.8327, 0.0143], ["C", 0.4996, 0.3322, 0.0126], ["C", 0.6671, 0.6647, 0.0141], ["C", 0.8322, 0.9983, 0.0134], ["C", 0.6656, 0.1658, 0.0141], ["C", 0.8345, 0.4979, 0.0117], ["C", 0.9986, 0.8313, 0.0137], ["C", 0.0002, 0.3301, 0.0144], ["Si", 0.1665, 0.6664, 0.0552], ["Si", 0.3333, 0.9998, 0.0548], ["Si", 0.1665, 0.1662, 0.0556], ["Si", 0.3335, 0.4998, 0.0548], ["Si", 0.5002, 0.8334, 0.0553], ["Si", 0.4999, 0.3331, 0.0545], ["Si", 0.6666, 0.6662, 0.0552], ["Si", 0.833, 0.9998, 0.055], ["Si", 0.6664, 0.1667, 0.0551], ["Si", 0.8335, 0.4994, 0.0543], ["Si", 0.9996, 0.8328, 0.0551], ["Si", 0.9999, 0.3325, 0.0552], ["C", 0.1667, 0.5, 0.0688], ["C", 0.3333, 0.8333, 0.0688], ["C", 0.1667, 1.0, 0.0688], ["C", 0.3333, 0.3333, 0.0688], ["C", 0.5, 0.6667, 0.0688], ["C", 0.5, 0.1667, 0.0688], ["C", 0.6667, 0.5, 0.0688], ["C", 0.8333, 0.8333, 0.0688], ["C", 0.6667, 1.0, 0.0688], ["C", 0.8333, 0.3333, 0.0688], ["C", 0.0, 0.6667, 0.0688], ["C", 0.0, 0.1667, 0.0688], ["Si", 0.1667, 0.5, 0.1102], ["Si", 0.3333, 0.8333, 0.1102], ["Si", 0.1667, 1.0, 0.1102], ["Si", 0.3333, 0.3333, 0.1102], ["Si", 0.5, 0.6667, 0.1102], ["Si", 0.5, 0.1667, 0.1102], ["Si", 0.6667, 0.5, 0.1102], ["Si", 0.8333, 0.8333, 0.1102], ["Si", 0.6667, 1.0, 0.1102], ["Si", 0.8333, 0.3333, 0.1102], ["Si", 0.0, 0.6667, 0.1102], ["Si", 0.0, 0.1667, 0.1102], ["C", 0.1667, 0.6667, 0.124], ["C", 0.3333, 0.0, 0.124], ["C", 0.1667, 0.1667, 0.124], ["C", 0.3333, 0.5, 0.124], ["C", 0.5, 0.8333, 0.124], ["C", 0.5, 0.3333, 0.124], ["C", 0.6667, 0.6667, 0.124], ["C", 0.8333, 0.0, 0.124], ["C", 0.6667, 0.1667, 0.124], ["C", 0.8333, 0.5, 0.124], ["C", 0.0, 0.8333, 0.124], ["C", 0.0, 0.3333, 0.124], ["Si", 0.1667, 0.6667, 0.1654], ["Si", 0.3333, 0.0, 0.1654], ["Si", 0.1667, 0.1667, 0.1654], ["Si", 0.3333, 0.5, 0.1654], ["Si", 0.5, 0.8333, 0.1654], ["Si", 0.5, 0.3333, 0.1654], ["Si", 0.6667, 0.6667, 0.1654], ["Si", 0.8333, 0.0, 0.1654], ["Si", 0.6667, 0.1667, 0.1654], ["Si", 0.8333, 0.5, 0.1654], ["Si", 0.0, 0.8333, 0.1654], ["Si", 0.0, 0.3333, 0.1654], ["C", 1.0, 0.5, 0.179], ["C", 0.1667, 0.8333, 0.179], ["C", 0.0, 0.0, 0.179], ["C", 0.1667, 0.3333, 0.179], ["C", 0.3333, 0.6667, 0.179], ["C", 0.3333, 0.1667, 0.179], ["C", 0.5, 0.5, 0.179], ["C", 0.6667, 0.8333, 0.179], ["C", 0.5, 1.0, 0.179], ["C", 0.6667, 0.3333, 0.179], ["C", 0.8333, 0.6667, 0.179], ["C", 0.8333, 0.1667, 0.179], ["Si", 1.0, 0.5, 0.2205], ["Si", 0.1667, 0.8333, 0.2205], ["Si", 0.0, 0.0, 0.2205], ["Si", 0.1667, 0.3333, 0.2205], ["Si", 0.3333, 0.6667, 0.2205], ["Si", 0.3333, 0.1667, 0.2205], ["Si", 0.5, 0.5, 0.2205], ["Si", 0.6667, 0.8333, 0.2205], ["Si", 0.5, 1.0, 0.2205], ["Si", 0.6667, 0.3333, 0.2205], ["Si", 0.8333, 0.6667, 0.2205], ["Si", 0.8333, 0.1667, 0.2205], ["C", 0.1667, 0.6667, 0.2343], ["C", 0.3333, 0.0, 0.2343], ["C", 0.1667, 0.1667, 0.2343], ["C", 0.3333, 0.5, 0.2343], ["C", 0.5, 0.8333, 0.2343], ["C", 0.5, 0.3333, 0.2343], ["C", 0.6667, 0.6667, 0.2343], ["C", 0.8333, 0.0, 0.2343], ["C", 0.6667, 0.1667, 0.2343], ["C", 0.8333, 0.5, 0.2343], ["C", 0.0, 0.8333, 0.2343], ["C", 0.0, 0.3333, 0.2343], ["H", 0.1667, 0.6667, 0.2577], ["H", 0.3333, 0.0, 0.2577], ["H", 0.1667, 0.1667, 0.2577], ["H", 0.3333, 0.5, 0.2577], ["H", 0.5, 0.8333, 0.2577], ["H", 0.5, 0.3333, 0.2577], ["H", 0.6667, 0.6667, 0.2577], ["H", 0.8333, 0.0, 0.2577], ["H", 0.6667, 0.1667, 0.2577], ["H", 0.8333, 0.5, 0.2577], ["H", 0.0, 0.8333, 0.2577], ["H", 0.0, 0.3333, 0.2577], ["O", 0.0115, 0.0178, 0.6342], ["O", 0.6536, 0.6533, 0.8448], ["N", 0.4517, 0.2698, 0.738], ["Nb", 0.8576, 0.9301, 0.7279], ["O", 0.3505, 0.8705, 0.9129], ["O", 0.7629, 0.3919, 0.7464], ["Nb", 0.541, 0.4697, 0.824], ["O", 0.4244, 0.7836, 0.7595], ["O", 0.1728, 0.5541, 0.7827], ["Nb", 0.4981, 0.8243, 0.9409], ["O", 0.2113, 0.6728, 0.8644], ["Nb", 0.9639, 0.1218, 0.6619], ["O", 0.3893, 0.4458, 0.8598], ["O", 0.8543, 0.3196, 0.7961], ["Nb", 0.2956, 0.136, 0.7155], ["O", 0.4199, 0.296, 0.6834], ["O", 0.1917, 0.6975, 0.6884], ["O", 0.1719, 0.3373, 0.6371], ["O", 0.6835, 0.5174, 0.7025], ["Nb", 0.7976, 0.2653, 0.7189], ["O", 0.1824, 0.84, 0.6353], ["O", 0.6506, 0.8202, 0.6368], ["O", 0.6566, 0.3118, 0.9627], ["O", 0.6333, 0.9963, 0.9169], ["N", 0.8361, 0.9616, 0.6835], ["O", 0.6274, 0.4813, 0.7885], ["Nb", 0.5042, 0.1736, 0.6581], ["O", 0.5896, 0.5387, 0.9048], ["Nb", 0.9868, 0.4921, 0.7718], ["O", 0.3442, 0.0194, 0.6845], ["N", 0.4892, 0.6975, 0.9087], ["N", 0.8596, 0.3284, 0.9149], ["O", 0.3817, 0.2553, 0.8184], ["O", 0.4669, 0.4746, 0.6337], ["O", 0.6663, 0.2478, 0.6888], ["N", 0.2816, 0.9667, 0.74], ["Nb", 0.3404, 0.0672, 0.816], ["O", 0.1618, 0.3123, 0.965], ["Nb", 0.0608, 0.4905, 0.676], ["Nb", 0.4977, 0.9911, 0.8833], ["N", 0.8292, 0.1755, 0.9626], ["N", 0.6583, 0.3438, 0.6366], ["N", 0.9819, 0.4934, 0.6397], ["O", 0.0293, 0.4864, 0.9647], ["O", 0.6173, 0.9095, 0.8632], ["N", 0.9503, 0.2744, 0.6887], ["O", 0.3174, 0.2853, 0.9143], ["O", 0.9118, 0.4959, 0.6965], ["O", 0.1391, 0.1254, 0.7391], ["O", 0.1572, 0.1953, 0.6872], ["Nb", 0.8278, 0.4108, 0.8286], ["O", 0.4975, 0.8658, 0.6848], ["O", 0.5198, 0.5155, 0.963], ["O", 0.8897, 0.1238, 0.735], ["Nb", 0.3779, 0.4616, 0.8985], ["O", 0.3287, 0.6911, 0.6368], ["Nb", 0.3432, 0.4046, 0.6664], ["Nb", 0.6186, 0.7958, 0.6784], ["O", 0.6492, 0.3866, 0.8423], ["O", 0.0085, 0.0064, 0.9654], ["O", 0.5207, 0.5681, 0.7487], ["O", 0.2472, 0.4033, 0.7491], ["N", 0.8233, 0.6505, 0.6399], ["O", 0.3508, 0.1764, 0.6339], ["O", 0.9345, 0.5834, 0.8124], ["Nb", 0.1571, 0.8245, 0.9243], ["O", 0.844, 0.1523, 0.635], ["O", 0.4918, 0.5952, 0.6807], ["O", 0.7888, 0.8097, 0.905], ["N", 0.6518, 0.8137, 0.9623], ["O", 0.3435, 0.6866, 0.9648], ["Nb", 0.3724, 0.5813, 0.7684], ["O", 0.6684, 0.7979, 0.7222], ["N", 0.0029, 0.3937, 0.7389], ["O", 0.6266, 0.0879, 0.7353], ["Nb", 0.6832, 0.1995, 0.9325], ["N", 0.4935, 0.0179, 0.6371], ["Nb", 0.153, 0.1297, 0.9375], ["Nb", 0.0689, 0.8706, 0.7569], ["O", 0.9056, 0.8895, 0.767], ["O", 0.1927, 0.4682, 0.9067], ["Nb", 0.6736, 0.6656, 0.9394], ["O", 0.0127, 0.6793, 0.7579], ["Nb", 0.7804, 0.5005, 0.6642], ["O", 0.5125, 0.9986, 0.9643], ["O", 0.1339, 0.9795, 0.9115], ["O", 0.019, 0.6384, 0.9087], ["Nb", 0.4526, 0.9695, 0.7535], ["O", 0.3092, 0.1578, 0.9646], ["N", 0.5624, 0.1707, 0.8957], ["O", 0.2219, 0.4553, 0.692], ["O", 0.8197, 0.6688, 0.9632], ["Nb", 0.0956, 0.2838, 0.7235], ["Nb", 0.6451, 0.7609, 0.8779], ["Nb", 0.9906, 0.3141, 0.9414], ["O", 0.9959, 0.8675, 0.7177], ["Nb", 0.0814, 0.5331, 0.8852], ["O", 0.9436, 0.3989, 0.8575], ["Nb", 0.6149, 0.4537, 0.7409], ["Nb", 0.3147, 0.837, 0.6625], ["N", 0.1563, 0.8234, 0.9629], ["O", 0.4239, 0.55, 0.804], ["O", 0.3711, 0.9941, 0.8502], ["O", 0.1672, 0.9515, 0.7967], ["O", 0.4765, 0.0564, 0.7909], ["O", 0.0297, 0.1796, 0.9185]]}, "definitions": "The barrier for holes is the channel's valence edge less the insulator's, and that for electrons is the insulator's conduction edge less the channel's. By our own rule, the glass's valence edge passes over one filled level for every 20 anions, which in oxides usually puts it 0.2 to 0.7 eV under the highest, and with nitrogen can put it further. Its conduction edge passes over up to as many empty levels that are spread over fewer than ten atoms.", "run_times": ["r²SCAN and HSE06 on the channel's crystal (8 atoms): 8 s on 16 vCPUs (Intel Xeon).", "melt, quench and vibrations of the glass with PET-MAD, 6 runs (101 atoms): 862 to 1,415 s each on 4 vCPUs (AMD EPYC, Intel Xeon).", "r²SCAN relaxation of the glass in the DFT code, 6 runs (101 atoms): 266 to 658 s each on 16 vCPUs (AMD EPYC).", "levels of the glass in the DFT code, once with HSE06 and twice with dielectric-dependent PBE0, 6 runs (101 atoms): 251 to 495 s each on 16 vCPUs (AMD EPYC, Intel Xeon).", "melt and quench of the insulator on the channel with PET-MAD, 10 runs (274 atoms): 786 to 1,863 s each on 16 vCPUs (AMD EPYC, Intel Xeon).", "r²SCAN relaxation of the stack in the DFT code, 10 runs (370 atoms): 234 to 941 s each on 16 vCPUs (AMD EPYC, Intel Xeon)."]}